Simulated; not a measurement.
{"formula": "CuZn2", "space_group": "Cmcm", "property": "Bader charges", "method": {"name": "r²SCAN, with Bader's analysis of the density", "program": "our DFT code", "known_error": "In our tests on over 100 crystals, our DFT code's and VASP's mean charges of an element differed by 0.01 e in the median, and by about 0.3 e at most, in perchlorates, where our DFT code's match a calculation with all the electrons."}, "notes": ["Sites are numbered by element in the order of the structure's list, and are given only where an element's atoms differ by 0.05 e or more.", "A Bader charge is not an oxidation state: in a salt it's usually smaller, and in an alloy it also counts how the atoms share the space.", "Our own script averages the atoms' charges, and gives any maximum of the density on a bond between two like atoms of a non-metal or metalloid to those atoms.", "Electrons between the atoms, as in an electride, count as an atom's unless the density has a maximum there."], "values": {"mean_charges_e": {"Cu": -0.15, "Zn": 0.07}, "charges_of_unlike_sites_e": {"Zn1": 0.13, "Zn2": 0.01}, "mean_basin_volumes_Å3": {"Cu": 12.6, "Zn": 13.2}}, "structure": {"cell": {"a": 2.656, "b": 13.875, "c": 4.232}, "sites": [["Cu", "4c", 0, 0.0562, 0.25], ["Zn", "4c", 0, 0.3981, 0.25], ["Zn", "4c", 0, 0.7176, 0.25]], "relaxed_in": "r²SCAN", "starting_structure": "a calculated one from the Open Quantum Materials Database"}, "ground_state": {"method": "r²SCAN", "program": "our DFT code", "energy_above_hull_meV_per_atom": 34, "magnetic_order": "none"}, "notes_on_the_results": {"notes": ["The remaining notes are on the crystal's structure and ground state.", "Another structure of this formula, one from Alexandria in space group Pnma, lies 10 meV per atom below the crystal."]}, "run_times": {"this_property": ["Our DFT code, r²SCAN single point with Bader charges (6 atoms, 1,120 k-points): 41 s on 4 vCPUs (Intel Xeon)."]}}